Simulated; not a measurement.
{"material": "amorphous SiO₂/largely crystalline HfO₂ with an oxide layer of Nb", "family": "dipole layers between amorphous silica and largely crystalline hafnia", "design": {"dopant": "Nb", "codopant": null, "share": 50}, "added_cations_1e14_per_cm2": {"Nb": 7.26}, "method": "Learned potentials made this structure. NEP89 quenched the two films, and PET-MAD relaxed them, and then, with every mass set to 25 u, melted the middle of the stack at 5000 K, held it at 3200 K for 4.5 ps, cooled it to 1400 K in 9 ps and then to 100 K, and relaxed it. r²SCAN at 500 eV (PAW, Γ point, dipole correction) then relaxed it for up to 12 steps, towards 0.12 eV/Å. Atoms tagged 0 stayed where the potentials put them, and those tagged 2 moved as one body. The undoped stacks' and crystalline oxides' values were calculated beforehand in the DFT code, with the same PAW files. A threshold shift is the vacuum step of a blank, which is the same stack with a layer of HfO₂, less this stack's.", "check_against_measurements": "This method missed its check: for six elements, differences between mean shifts were 0.32 V off, where 0.25 was allowed and predicting no change gives 0.44. That supports a large change's direction, and not its size. The other quantities are unchecked. No measured shift was compared for Nb.", "limits": "There is no silicon channel, gate metal or fixed charge, and the layer was put at the interface by hand. The potentials have no explicit long-range electrostatics. PET-MAD's energies favour large dipoles more than r²SCAN's do, so it probably exaggerates differences between layers. The slab's free faces can set its gap. The melt's height is fixed by an assumed volume for each oxide, which the added thickness mostly repeats.", "note": "This is one small glass. Its step scatters from glass to glass by 0.6 to 1.2 V, depending on the layer, so only the mean of many is a prediction. A state's shares are as the DFT code divides it among the atoms, and another division would give other shares.", "zero_of_the_shifts": "The blank only adds HfO₂ to HfO₂, which should shift nothing, yet its vacuum step lies 0.26 ± 0.05 V from that of the stack with no layer, for an unknown cause. So the zero of these shifts is unsure by about that much, and those from the blank were mostly more negative than the measured ones. This layer's mean shift is negative from the blank and positive from the stack with no layer, so the calculation doesn't show which way it moves a threshold.", "threshold_shift_of_all_cells_V": {"mean": -0.194, "standard_error": 0.054, "cells": 128, "mean_from_the_stack_with_no_layer": 0.071}, "r2SCAN": {"vacuum_step_hafnia_less_silica_eV": -1.976, "slab_gap_eV": 1.836, "highest_filled_state_shares": {"Si": 0.06, "O": 0.92, "Hf": 0.0, "Nb": 0.01}, "lowest_empty_state_shares": {"Si": 0.01, "O": 0.3, "Hf": 0.01, "Nb": 0.67}, "threshold_shift_V": 0.728, "largest_force_left_eV_per_angstrom": 1.077, "dopants": {"Nb": {"effective_coordination_number": 4.33, "oxygen_bond_angstrom": 1.897, "share_of_its_oxygens_on_Si": 0.32, "share_of_its_oxygens_on_Hf": 0.39}}, "Si_O_Si_bridges": 43, "oxygens_on_one_Si": 10, "O_O_bonds": 0}, "structure_from_the_learned_potentials": {"cell_angstrom": [10.5, 10.5, 30.0], "elements": "Si O O O O O O Si O Si O O Si O Si Si O O O O O O O Si O Si Si Si O Si O O Si O Si O O O Si Si O O O O O O Si Si O O O O O O Si Si O O O O O Si Si O O O O Si O Si O Si Hf O O Hf O O Hf Hf Hf O O Hf O O Hf O O O O O O Hf Hf O O Hf O O O O O O O O Hf O O Hf O O Hf Hf O O Hf O O O O O O Hf O Hf O O O Hf O O O Hf Hf Hf Hf O O O O O Hf Hf O O Nb O O O O O O O Nb O Nb O O O O Nb O Nb O O O Nb O O Nb Nb", "tags": "1110101010101110100110010101011000111110100101100001110011010011010000012111122211122211212122121112111211122212212212112221211112122121212122221111111111111111111111111111", "positions_angstrom": [[8.101, 3.41, 11.706], [2.431, 10.32, 11.422], [7.129, 5.56, 19.045], [4.388, 4.452, 6.217], [0.439, 0.605, 16.925], [7.135, 4.186, 6.15], [1.992, 2.374, 11.993], [8.097, 5.47, 6.526], [6.813, 2.627, 12.258], [2.338, 1.19, 5.961], [6.328, 1.288, 9.959], [5.652, 2.505, 7.594], [5.703, 7.291, 9.737], [7.069, 6.442, 10.028], [9.807, 5.59, 12.483], [0.326, 8.301, 8.586], [8.093, 8.489, 11.883], [5.387, 7.601, 8.195], [7.51, 8.94, 7.128], [6.576, 0.073, 12.228], [4.269, 5.293, 12.61], [2.685, 3.723, 7.929], [7.8, 0.941, 7.719], [1.438, 3.644, 11.102], [9.202, 10.196, 5.573], [5.985, 1.449, 11.541], [0.176, 9.542, 5.904], [4.197, 4.882, 10.967], [9.549, 5.746, 5.825], [3.026, 1.308, 11.303], [9.796, 6.572, 11.211], [5.148, 8.707, 5.933], [6.307, 1.23, 8.366], [0.181, 9.492, 7.518], [1.681, 8.931, 11.204], [5.151, 3.745, 10.595], [9.471, 8.404, 9.493], [4.486, 6.504, 10.508], [7.375, 5.044, 9.249], [5.132, 10.328, 6.189], [8.41, 4.762, 12.571], [1.743, 5.409, 5.989], [5.978, 4.854, 8.431], [2.602, 4.702, 10.721], [0.517, 6.892, 7.796], [3.268, 1.644, 9.727], [8.037, 4.006, 15.899], [0.481, 6.482, 6.222], [0.49, 7.967, 5.436], [2.345, 2.781, 5.504], [3.814, 0.568, 5.644], [5.883, 8.734, 10.449], [1.582, 8.51, 9.626], [0.46, 4.486, 12.113], [2.765, 4.144, 6.359], [6.256, 7.944, 6.864], [7.978, 3.861, 10.159], [5.613, 8.118, 12.896], [8.501, 5.274, 8.101], [4.448, 1.386, 12.017], [6.557, 0.323, 5.526], [7.849, 10.387, 6.457], [6.577, 9.024, 11.885], [0.165, 8.99, 11.763], [1.267, 0.123, 5.332], [1.036, 2.913, 9.672], [5.297, 0.058, 7.815], [2.272, 2.344, 8.675], [1.971, 1.234, 7.545], [5.749, 4.013, 7.04], [7.004, 6.656, 6.245], [9.444, 8.14, 11.093], [9.992, 2.128, 24.233], [5.4, 8.447, 16.41], [6.93, 2.254, 18.849], [0.56, 5.57, 20.537], [1.674, 9.107, 19.09], [3.594, 3.877, 24.66], [2.152, 7.376, 23.138], [4.743, 5.625, 24.226], [2.955, 3.727, 18.784], [3.736, 6.711, 14.707], [4.596, 7.214, 20.641], [9.99, 5.628, 24.242], [5.992, 5.626, 22.641], [6.034, 0.375, 24.607], [0.528, 2.113, 20.59], [4.605, 4.014, 20.172], [8.842, 7.379, 24.668], [0.398, 2.63, 15.214], [8.846, 0.384, 24.668], [4.242, 9.072, 19.083], [8.843, 3.876, 24.663], [4.741, 9.123, 24.232], [0.37, 9.118, 20.609], [0.742, 9.121, 22.656], [7.125, 0.461, 20.91], [8.454, 3.941, 19.265], [9.83, 3.863, 20.753], [0.785, 3.879, 24.606], [7.145, 7.464, 20.894], [5.821, 0.673, 16.487], [9.887, 7.294, 20.786], [3.27, 9.124, 22.844], [9.832, 0.425, 20.812], [0.052, 8.069, 16.167], [2.998, 7.441, 19.328], [8.521, 2.129, 22.844], [0.786, 0.378, 24.606], [7.407, 7.378, 23.134], [1.863, 0.392, 21.002], [3.594, 7.376, 24.659], [9.993, 9.127, 24.243], [5.788, 5.588, 20.526], [8.52, 9.13, 22.857], [3.266, 5.626, 22.843], [8.424, 0.37, 19.288], [0.749, 2.127, 22.651], [2.084, 5.605, 19.162], [8.303, 0.249, 17.195], [0.74, 5.63, 22.654], [3.273, 2.125, 22.849], [6.035, 3.882, 24.606], [5.701, 2.112, 20.559], [3.595, 0.374, 24.662], [5.684, 9.115, 20.502], [9.648, 5.619, 18.961], [1.777, 1.996, 18.935], [7.112, 3.807, 20.98], [7.408, 0.379, 23.14], [1.87, 7.396, 21.027], [8.519, 5.629, 22.853], [6.034, 7.372, 24.602], [8.452, 7.275, 19.272], [7.405, 3.879, 23.134], [3.094, 0.247, 19.297], [4.741, 2.126, 24.239], [6.863, 9.366, 18.824], [5.995, 2.132, 22.656], [3.995, 3.339, 17.036], [0.784, 7.378, 24.616], [5.995, 9.122, 22.649], [2.156, 3.876, 23.134], [2.157, 0.375, 23.135], [4.409, 1.869, 18.933], [8.25, 5.574, 15.634], [4.188, 7.124, 16.52], [9.918, 6.528, 13.814], [7.879, 8.764, 15.036], [6.557, 3.69, 16.477], [2.54, 7.826, 12.076], [8.093, 7.734, 17.249], [2.618, 7.822, 17.125], [1.408, 3.874, 17.385], [7.153, 9.428, 16.731], [2.05, 9.681, 14.816], [5.528, 2.294, 17.275], [4.601, 0.357, 20.837], [9.041, 3.585, 17.13], [1.878, 3.772, 20.932], [3.001, 0.078, 17.271], [9.687, 1.965, 13.863], [4.422, 6.156, 18.073], [0.274, 2.486, 17.118], [9.342, 2.373, 11.997], [9.403, 9.114, 19.162], [8.271, 2.931, 14.709], [4.04, 7.082, 12.902], [9.648, 2.114, 18.934], [9.498, 0.295, 14.111], [1.609, 9.62, 16.476], [9.089, 7.346, 15.412]]}, "structure_after_r2SCAN": {"cell_angstrom": [10.5, 10.5, 30.0], "elements": "Si O O O O O O Si O Si O O Si O Si Si O O O O O O O Si O Si Si Si O Si O O Si O Si O O O Si Si O O O O O O Si Si O O O O O O Si Si O O O O O Si Si O O O O Si O Si O Si Hf O O Hf O O Hf Hf Hf O O Hf O O Hf O O O O O O Hf Hf O O Hf O O O O O O O O Hf O O Hf O O Hf Hf O O Hf O O O O O O Hf O Hf O O O Hf O O O Hf Hf Hf Hf O O O O O Hf Hf O O Nb O O O O O O O Nb O Nb O O O O Nb O Nb O O O Nb O O Nb Nb", "tags": "1110101010101110100110010101011000111110100101100001110011010011010000012111122211122211212122121112111211122212212212112221211112122121212122221111111111111111111111111111", "positions_angstrom": [[8.148, 3.29, 11.716], [2.3, 10.337, 11.378], [8.21, 4.744, 19.102], [4.388, 4.452, 6.217], [1.578, -0.211, 16.677], [7.135, 4.186, 6.15], [1.951, 2.31, 11.991], [8.097, 5.47, 6.526], [6.864, 2.517, 12.281], [2.338, 1.19, 5.961], [6.313, 1.27, 9.968], [5.652, 2.505, 7.594], [5.673, 7.259, 9.727], [7.053, 6.429, 10.039], [9.844, 5.437, 12.453], [0.326, 8.301, 8.586], [8.112, 8.392, 11.885], [5.387, 7.601, 8.195], [7.51, 8.94, 7.128], [6.598, -0.017, 12.242], [3.995, 5.541, 12.595], [2.685, 3.723, 7.929], [7.8, 0.941, 7.719], [1.459, 3.62, 11.022], [9.202, 10.196, 5.573], [6.014, 1.356, 11.567], [0.176, 9.542, 5.904], [4.131, 5.018, 11.005], [9.549, 5.746, 5.825], [3.046, 1.245, 11.276], [9.734, 6.406, 11.183], [5.148, 8.707, 5.933], [6.307, 1.23, 8.366], [0.181, 9.492, 7.518], [1.725, 8.835, 11.221], [5.111, 3.843, 10.818], [9.484, 8.35, 9.513], [4.403, 6.492, 10.325], [7.373, 5.035, 9.262], [5.132, 10.328, 6.189], [8.473, 4.601, 12.648], [1.743, 5.409, 5.989], [5.978, 4.854, 8.431], [2.56, 4.694, 10.649], [0.517, 6.892, 7.796], [3.284, 1.681, 9.736], [9.009, 3.438, 15.935], [0.481, 6.482, 6.222], [0.49, 7.967, 5.436], [2.345, 2.781, 5.504], [3.814, 0.568, 5.644], [5.869, 8.684, 10.484], [1.594, 8.469, 9.631], [0.486, 4.314, 12.119], [2.765, 4.144, 6.359], [6.256, 7.944, 6.864], [7.962, 3.862, 10.199], [5.654, 8.073, 12.976], [8.501, 5.274, 8.101], [4.453, 1.284, 12.009], [6.557, 0.323, 5.526], [7.849, 10.387, 6.457], [6.595, 8.93, 11.902], [0.22, 8.732, 11.807], [1.267, 0.123, 5.332], [1.012, 2.852, 9.653], [5.297, 0.058, 7.815], [2.272, 2.344, 8.675], [1.971, 1.234, 7.545], [5.749, 4.013, 7.04], [7.004, 6.656, 6.245], [9.454, 8.003, 11.098], [11.047, 1.314, 24.285], [6.441, 7.734, 16.434], [7.977, 1.574, 18.87], [1.608, 4.758, 20.583], [2.696, 8.328, 19.07], [4.649, 3.062, 24.712], [3.206, 6.561, 23.19], [5.797, 4.811, 24.278], [3.959, 2.909, 18.9], [4.619, 5.986, 14.98], [5.657, 6.403, 20.745], [11.045, 4.813, 24.293], [7.047, 4.812, 22.693], [7.089, -0.439, 24.659], [1.579, 1.301, 20.635], [5.655, 3.185, 20.242], [9.897, 6.564, 24.72], [1.199, 2.08, 15.022], [9.9, -0.43, 24.72], [5.29, 8.25, 19.192], [9.898, 3.062, 24.715], [5.796, 8.308, 24.283], [1.436, 8.306, 20.65], [1.796, 8.306, 22.708], [8.198, -0.299, 20.982], [9.539, 3.11, 19.296], [10.895, 3.047, 20.8], [1.84, 3.064, 24.658], [8.204, 6.683, 20.898], [6.837, 0.002, 16.497], [10.941, 6.473, 20.826], [4.324, 8.31, 22.896], [10.911, -0.377, 20.884], [1.116, 7.357, 16.305], [4.082, 6.604, 19.366], [9.576, 1.314, 22.896], [1.84, -0.437, 24.658], [8.462, 6.563, 23.186], [2.921, -0.52, 21.09], [4.648, 6.561, 24.71], [11.048, 8.312, 24.295], [6.839, 4.786, 20.558], [9.575, 8.315, 22.909], [4.321, 4.812, 22.894], [9.507, -0.406, 19.359], [1.803, 1.312, 22.702], [3.09, 4.767, 19.164], [9.386, -0.389, 17.279], [1.795, 4.816, 22.706], [4.327, 1.31, 22.901], [7.09, 3.068, 24.658], [6.776, 1.321, 20.602], [4.649, -0.441, 24.714], [6.738, 8.326, 20.565], [10.726, 4.799, 18.974], [2.976, 1.154, 19.19], [8.176, 3.004, 21.036], [8.463, -0.436, 23.192], [2.923, 6.589, 21.052], [9.574, 4.814, 22.905], [7.088, 6.558, 24.654], [9.522, 6.432, 19.304], [8.46, 3.064, 23.186], [4.169, -0.551, 19.422], [5.796, 1.311, 24.29], [7.811, 8.824, 18.865], [7.05, 1.318, 22.708], [5.03, 2.636, 17.17], [1.839, 6.564, 24.668], [7.05, 8.307, 22.701], [3.211, 3.061, 23.185], [3.212, -0.44, 23.187], [5.536, 1.008, 18.951], [9.28, 5.016, 15.941], [5.355, 6.297, 16.617], [10.249, 6.267, 13.766], [8.899, 8.296, 15.217], [7.528, 3.025, 16.454], [2.71, 7.929, 12.172], [9.014, 7.13, 17.392], [3.755, 7.006, 17.247], [2.357, 2.794, 17.449], [8.055, 8.93, 16.822], [3.333, 8.475, 14.865], [6.576, 1.633, 17.338], [5.655, -0.435, 20.932], [9.961, 2.78, 17.116], [2.93, 3.006, 21.012], [4.066, -0.774, 17.315], [10.519, 1.884, 13.346], [5.531, 5.362, 18.255], [1.134, 1.662, 16.803], [9.391, 2.231, 11.843], [10.412, 8.32, 19.255], [9.246, 2.713, 14.524], [4.03, 7.227, 13.356], [10.722, 1.302, 18.961], [10.405, 0.218, 13.559], [2.735, 8.749, 16.577], [10.005, 6.808, 15.653]]}, "run_times": ["melt and quench of 2 cells with the learned potential PET-MAD, 64 runs (172 atoms): 2,460 to 5,323 s each on 4 vCPUs (AMD EPYC, Intel Xeon).", "r²SCAN relaxation, 128 runs (172 atoms): 103 to 619 s each on 16 vCPUs (AMD EPYC, Intel Xeon).", "HSE06 single point, 4 runs (172 atoms): 422 to 573 s each on 16 vCPUs (AMD EPYC)."]}